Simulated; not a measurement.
{"formula": "Ca10Bi4O3", "space_group": "I4/mmm", "property": "optical response and colour of a metal", "method": {"name": "r²SCAN+rVV10", "program": "dft", "known_error": "In our tests on 21 metals, its reflectance near 633 nm missed the measured one by 4 percentage points in the median, but by 19 to 28 in copper, TiN and AuAl₂, and in an earlier test by 38 in VN."}, "notes": ["The spectrum is that of independent particles, without local fields or spin–orbit coupling. The free electrons' damping isn't calculated, but taken as 0.1 eV. The transitions between bands are smeared by 0.1 eV, and their lifetimes, which would smooth peaks and dips, are left out.", "A reflectance is a flat surface's at normal incidence, and the colour is that of its mirror reflection in daylight. They and ε are means over polarisations. The film is free-standing and has that mean ε, and the sunlight is AM1.5G. The sphere is far smaller than the wavelength, and a value for a range is a mean over photon energy.", "The lowest plasmon is taken as the first energy at which ε₁ rises through zero with an ε₂ under 2, or under 5 if that zero is sharp. The strongest peak of energy loss can lie far higher. Over 8 eV ε₁ often grazes zero, so the plasmon can be many eV wide, and another zero could have counted. Its energy hasn't been tested against measurement."], "structure": {"cell": {"a": 4.752, "c": 36.283}, "sites": [["Ca", "4c", 0, 0.5, 0], ["Ca", "4e", 0, 0, 0.0677], ["Ca", "4e", 0, 0, 0.2126], ["Ca", "8g", 0, 0.5, 0.1358], ["Bi", "4e", 0, 0, 0.3012], ["Bi", "4e", 0, 0, 0.4329], ["O", "2a", 0, 0, 0], ["O", "4e", 0, 0, 0.1318]], "relaxed_in": "r²SCAN+rVV10", "starting_structure": "a calculated one from the Alexandria database"}, "values": {"unscreened_plasma_energy_of_free_electrons_eV": 2.12, "least_unscreened_plasma_energy_over_polarisations_eV": 0.7, "polarisation_of_plasmon_and_onset": "across c", "lowest_plasmon_eV": 8.69, "interband_onset_eV": null, "reflectance_percent": {"450 nm": 32, "550 nm": 25, "633 nm": 17, "650 nm": 15}, "permittivity_at_633_nm": {"ε1": 5.7, "ε2": 0.69}, "interband_ε2": {"0.5 eV": 31, "0.75 eV": 13, "1 eV": 9.3, "1.25 eV": 4.2, "1.5 eV": 2.1, "2 eV": 0.58, "3 eV": 9.0, "5 eV": 9.6}, "colour_CIELAB": {"L*": 56, "a*": -5, "b*": -12, "C*": 13}, "sunlight_absorbed_by_an_opaque_piece_percent": 69, "daylight_through_a_10_nm_film_percent": 75, "width_of_hyperbolic_range_eV": 0.0, "absorption_of_a_small_sphere_in_water_um2_per_um3": {"400 to 700 nm": 4.7, "700 to 1350 nm": 14}, "mean_interband_ε2_from_800_to_2500_nm": 10}, "ground_state": {"method": "r²SCAN+rVV10", "program": "dft", "energy_above_hull_meV_per_atom": 82, "magnetic_order": "none"}, "notes_on_the_results": {"notes": ["The free electrons' plasma energy is 2.12 eV (2.6 across c and 0.7 along c). The plasmon is given for light polarised across c, where the crystal conducts best. That polarisation's ε₁ first rises through zero at 1.32 eV, but with an ε₂ of 3.9 that is too damped to count as a plasmon. With such a loss a zero counts only if its width is under a fifth of its energy, and this one's width is 1.00 eV. The lowest zero that is sharp, or has little loss, is the plasmon at 8.69 eV.", "Up to 8 eV, the mean ε₂ of the transitions between bands has local peaks of 34 at 0.4 eV and 12 at 4.4 eV. For light polarised across c, the ε₂ of the transitions between bands is already over 1 at 0.3 eV, the lowest energy that is looked at, so no onset is given. But it falls under 1 higher up. Counting only energies below 5 eV, it stays there longest from 1.79 eV, and that stretch ends at 2.20 eV. A clear window, in which it stays under 1 just above the plasmon, is looked for only where the plasmon lies under 5 eV.", "Between 0.5 and 5 eV, a small sphere of it in water absorbs with its most prominent peak at 1.28 eV, where its cross-section for each volume is 25 μm² per μm³ and ε is −2.3 + 3.9i for the polarisation that absorbs most. By 5 eV that cross-section has risen further, to 54. The sphere's plasmon needs ε₁ near −3.5 and a small ε₂.", "From 0.3 eV, the lowest energy that is looked at, to 0.56 eV, ε₁ is negative for one polarisation and positive for another, and that is the widest of several such stretches. But to count as hyperbolic it has to be larger in size than ε₂ in both, and no such range is 0.05 eV wide. Within that stretch it comes nearest at 0.30 eV, where ε is −39 + 40i across c and 53 + 38i along c."]}, "run_times": {"this_property": ["r²SCAN+rVV10 single point with independent-particle optics (17 atoms, 243 k-points, 164 empty bands): 19 min on 16 vCPUs (AMD EPYC)."]}}